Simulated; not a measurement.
{"formula": "Sr3Al2As4", "space_group": "C2/c", "property": "point defect", "of": {"defect": "As on Al's site"}, "method": {"name": "HSE06 supercell at one k-point, with the atoms held where r²SCAN+rVV10 left them after a search in PBEsol, and corrected for its size", "program": "VASP 6.6.1, with our DFT code for the band gap and the permittivities, and pydefect 0.10.1 for the correction", "known_error": "This sort of defect wasn't checked systematically, but donors' levels deeper than 0.1 eV were 0.3 eV from measured ones on average, and anion vacancies' 0.5 eV."}, "notes": ["Charges from +2 to −2 were calculated, in a supercell of 54 atoms whose images lie 10.4 Å apart. There, at one mean-value k-point, away from Γ, VASP relaxed 19 defect structures with PBEsol, and then, with r²SCAN+rVV10, the best at each charge that the defect held. A relaxation stops, often at its first step in the second functional, once it is predicted to gain under 4 meV more in the first or 8 meV in the second, and that gain is counted. One that runs out of steps may have up to 50 meV left. The size correction (after Kumagai and Oba) uses a static permittivity of 13.6 to 17.4 by axis.", "Only the nearest neighbours are listed, so longer bonds may be left out.", "The remaining notes are on the crystal's structure and ground state.", "The gap in r²SCAN+rVV10 is typically 20 to 30% too narrow, by our tests."], "caution": "Some of these results are doubtful; see the notes after them.", "values": {"host_band_gap_eV": 1.78, "stable_charges": [2, 1, 0, -2], "further_charges_may_be_stable": true, "transition_levels": [{"charges": "+2/+1", "above_valence_band_eV": 0.22, "below_conduction_band_eV": 1.55}, {"charges": "+1/0", "above_valence_band_eV": 0.4, "below_conduction_band_eV": 1.38}, {"charges": "0/-2", "above_valence_band_eV": 1.33, "below_conduction_band_eV": 0.45}]}, "structure": {"cell": {"a": 13.5, "b": 10.442, "c": 6.806, "beta": 90.48}, "sites": [["Sr", "4e", 0, 0.0982, 0.25], ["Sr", "8f", 0.1221, 0.3704, 0.5381], ["Al", "8f", 0.205, 0.1234, 0.9189], ["As", "8f", 0.116, 0.3245, 0.0245], ["As", "8f", 0.159, 0.0822, 0.5741]], "relaxed_in": "r²SCAN+rVV10", "starting_structure": "a calculated one from the Materials Project"}, "ground_state": {"method": "r²SCAN+rVV10", "program": "our DFT code", "energy_above_hull_meV_per_atom": 0, "magnetic_order": "none"}, "notes_on_the_results": {"notes": ["VASP then ran HSE06 on five of the defect's structures and on the perfect cell, with the atoms held. Those are the states that were stable in r²SCAN or might become so, and the hybrid hasn't tested any other charge. The valence-band top is the perfect cell's highest level, moved by r²SCAN's step from its k-point to the true top, and the gap of 1.8 eV is HSE06's by our DFT code.", "As the Fermi level rises through the gap, the defect's charge goes from +2 to +1, then 0, then −2. (+2/+1) lies 0.22 eV above the valence-band top and 1.55 eV below the conduction-band bottom. (+1/0) lies 0.40 eV above the valence-band top and 1.38 eV below the conduction-band bottom. (0/−2) lies 1.33 eV above the valence-band top and 0.45 eV below the conduction-band bottom. It takes more than one electron at once, but there the charge −1 lies 0.03 eV higher, so near that a negative U isn't shown.", "Counting from the valence-band top, the study from r²SCAN+rVV10's energies, in the same gap, has (+2/+1) at 0.12 eV; (+1/0) at 0.35 eV; (0/−1) at 1.29 eV; (−1/−2) at 1.30 eV.", "At a charge of +2, it has 4 As at 2.45 to 2.48 Å, where Al had 4 As at 2.46 to 2.53 Å. At a charge of +1, with one unpaired electron and 75% of the atoms' spin on five As, it has 4 As at 2.49 to 2.61 Å, where Al had 4 As at 2.46 to 2.53 Å. At a charge of 0, it has 4 As at 2.51 to 2.77 Å, where Al had 4 As at 2.46 to 2.53 Å. At a charge of −2, it has 3 As at 2.49 to 2.81 Å and 1 Sr at 3.00 Å, where Al had 4 As at 2.46 to 2.53 Å (of which 1 As is now 3.57 Å away), and lies 0.6 Å off the site.", "That near the valence-band top, and at so high a charge, (+2/+1) may not lie in the gap at all, given the error of the correction for the cell's size.", "The charge +1 is stable by only 0.09 eV, which is within this method's error, so it may not be stable at all."]}, "run_times": {"this_property": ["Our DFT code, r²SCAN single point (18 atoms, 24 k-points): 7 s on 4 vCPUs (AMD EPYC).", "Our DFT code, r²SCAN single point (18 atoms, 90 k-points): 14 s on 16 vCPUs (AMD EPYC).", "Our DFT code, r²SCAN single point with band energies (18 atoms, 24 k-points, bands at 64 k-points): 16 s on 16 vCPUs (AMD EPYC).", "Our DFT code, r²SCAN single point with band energies, 2 runs (18 atoms): 12 s (24 k-points, bands at 5 k-points) and 27 s (50 k-points, bands at 4 k-points) on 4 vCPUs (AMD EPYC).", "Our DFT code, HSE06 single point with band energies (18 atoms, 36 k-points, bands at 1 k-point): 2.2 min on 32 vCPUs (AMD EPYC).", "Our DFT code, r²SCAN DFPT Γ-point phonons, permittivity and Born charges with their ground state (18 atoms, 30 k-points, further k-points of its own for the field's response): 7.4 min on 16 vCPUs (Intel Xeon).", "pydefect, finite-size charge corrections, 22 runs: 2 to 3 s each on 4 vCPUs (AMD EPYC), summing to 48 s.", "Its runs, timed or not, include those on the perfect crystal, and the semilocal search for the defect's structures."]}}